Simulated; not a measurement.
{"formula": "Au2InAlTe4", "space_group": "I-4", "property": "electronic permittivity and Born charges", "method": {"name": "HSE06 perturbation theory, with the ions held, on the structure from r²SCAN+rVV10", "program": "dft", "known_error": "In our tests of HSE06 on 19 crystals without moments, the electronic permittivity was typically 2% from the measured one, and at worst 35% too low."}, "notes": ["The structure's stability wasn't tested in HSE06.", "The remaining notes are on the crystal's structure and ground state.", "The ground state's two gaps alone don't show whether spin–orbit coupling has inverted the bands.", "Without spin–orbit coupling, a narrow gap in r²SCAN+rVV10 of a compound of Sb, Te, Hg or Tl can be too wide as well as too narrow.", "With spin–orbit coupling a gap in r²SCAN+rVV10 is usually too narrow, unless the bands are inverted, so it needn't be nearer the real one than the gap without."], "caution": "Some of these results are doubtful; see the notes after them.", "values": {"electronic_permittivity": null, "refractive_index": null, "principal_refractive_indices": null, "birefringence": null, "reflectance_below_the_gap": null, "electronic_polarisability_Å3_per_formula_unit": null, "electronic_permittivity_tensor": null, "born_charges_e": null}, "structure": {"cell": {"a": 6.312, "c": 12.503}, "sites": [["Au", "2a", 0, 0, 0], ["Au", "2c", 0, 0.5, 0.25], ["In", "2b", 0, 0, 0.5], ["Al", "2d", 0, 0.5, 0.75], ["Te", "8g", 0.2375, 0.2502, 0.8694]], "relaxed_in": "r²SCAN+rVV10", "starting_structure": "a calculated one from the Open Quantum Materials Database"}, "ground_state": {"method": "r²SCAN+rVV10", "program": "dft", "energy_above_hull_meV_per_atom": 46, "magnetic_order": "none"}, "notes_on_the_results": {"notes": ["The numbers that follow are only as calculated, and are too unsure to count as results. The response to a field didn't converge with the k-points of our usual mesh, and no finer one was run.", "Electronic permittivity ε∞, with the ions held: 9.60 in the plane of a and b and 9.56 along c, with a mean of 9.59. Well below the gap and above the vibrations, the mean gives a refractive index of 3.096, and the birefringence is 0.006, with the lower index for a field along c.", "Born charges in e, as means over directions: Au1 +1.66, Au2 +1.63, In +2.88, Al +2.36, Te −2.13 (principal values −2.86, −1.96 and −1.57).", "Where the gap without exact exchange is narrow or closed, as it is here, HSE06's electronic permittivity can be far off.", "Spin–orbit coupling more than halves the gap in r²SCAN+rVV10, so these values, which leave it out, may be far off."]}, "run_times": {"this_property": ["HSE06 single point (8 atoms, 32 k-points): 22 s on 16 vCPUs (Intel Xeon).", "HSE06 DFPT permittivity and Born charges with their ground state (8 atoms, 32 k-points): 11 min on 16 vCPUs (Intel Xeon).", "Together these used 3.0 vCPU-hours."]}}